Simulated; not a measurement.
{"formula": "TlAc(SeO3)2", "space_group": "R-3", "property": "refractive index and optical absorption", "method": {"name": "r²SCAN by independent particles, moved to HSE06's gap, without excitons, local fields, phonons or spin–orbit coupling", "program": "dft", "known_error": "In our tests on 54 crystals with direct gaps over 1.2 eV, it missed the refractive index measured below the gap by 3% on average, while Abbe numbers were about a quarter too high, and absorption near the edge was often only half the measured."}, "notes": ["Local fields, which are strong in a molecule or a molecular ion, would lower the index most along its bonds, and can halve the birefringence. If p, d or f levels of Tl form a band edge, spin–orbit coupling mixes them, which can brighten a weak or forbidden transition, though not one that parity forbids, and can shrink the spread between polarisations.", "The onsets share the error of HSE06's gap. In our tests on 56 compounds of Tl, Pb or Bi, HSE06 without spin–orbit coupling missed the measured gap by 0.5 eV on average, and was usually too wide.", "Coordinates of k are in the reciprocal axes of the conventional cell.", "The remaining notes are on the crystal's structure and ground state.", "The gap in r²SCAN is typically 20 to 30% too narrow, by our tests.", "With spin–orbit coupling a gap in r²SCAN is usually too narrow, so it needn't be nearer the real one than the gap without."], "caution": "Some of these results are doubtful; see the notes after them.", "values": {"refractive_index_at_long_wavelengths": 1.88, "electronic_permittivity": 3.52, "refractive_index_at_589_nm": 1.92, "refractive_index_at_589_nm_by_polarisation": {"across c": 1.97, "along c": 1.81}, "birefringence_at_long_wavelengths": 0.146, "birefringence_at_589_nm": 0.158, "abbe_number": 31, "onset_of_direct_absorption_at_1_per_μm_eV": 5.18, "onset_above_band_gap_eV": 0.3, "onset_of_direct_absorption_at_10_per_μm_eV": 5.32, "direct_absorption_at_589_nm_per_μm": 0, "efficiency_of_an_ideal_solar_cell_0.5_μm_thick_by_direct_absorption_percent": 0.0}, "structure": {"cell": {"a": 5.813, "c": 19.748}, "sites": [["Tl", "3a", 0, 0, 0], ["Ac", "3b", 0, 0, 0.5], ["Se", "6c", 0, 0, 0.2779], ["O", "18f", 0.0365, 0.2812, 0.2415]], "relaxed_in": "r²SCAN", "starting_structure": "a calculated one from the Alexandria database"}, "ground_state": {"method": "r²SCAN", "program": "dft", "energy_above_hull_meV_per_atom": 77, "magnetic_order": "none"}, "notes_on_the_results": {"notes": ["Every transition is moved up by 0.81 eV, which makes the least direct gap 5.03 eV, as in HSE06. The band gap in HSE06 is 4.87 eV, and without phonons nothing is absorbed between the two.", "The transition across r²SCAN's least direct gap, at the zone-boundary point k = (0.5, 0, 0.5), is weak: its Kane energy 2|p|²/m is 0.03 eV, as a mean over polarisations (0.04 across c and 0.00 along c). The first transition at that point whose mean Kane energy is 1 eV or more lies 0.27 eV higher.", "Some polarisation reaches 1 per μm at 5.08 eV, and at 5.21 eV all of them do, a spread of 0.13 eV. By axis, it is first reached at 5.21 eV across c and 5.08 eV along c.", "Up to 12 eV, the mean ε₂, smoothed by 0.1 eV, has peaks of 3.8 at 5.6 eV, 4.1 at 6.6 eV and 5.6 at 8.7 eV.", "Spin–orbit coupling, which is left out, narrows the least direct gap by 0.28 eV, and may move the onsets by as much."]}, "run_times": {"this_property": ["HSE06 single point with band energies (10 atoms, 25 k-points, bands at 5 k-points): 40 s on 16 vCPUs (Intel Xeon).", "r²SCAN single point with independent-particle optics, 2 runs (10 atoms, 100 k-points): 26 s (1 k-point for the optics, 33 empty bands) and 8.3 min (50 empty bands, k·p interpolation between the k-points) on 4 vCPUs (Intel Xeon).", "Together these used 46 vCPU-minutes."]}}